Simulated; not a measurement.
{"formula": "Li2DyTmSe4", "space_group": "P2/m", "property": "Bader charges", "method": {"name": "r²SCAN, with Bader's analysis of the density", "program": "our DFT code", "known_error": "In our tests on ten compounds of lanthanides with 4f in the core, our DFT code's charge on the lanthanide was 0.03 to 0.08 e higher than VASP's, and no other element's differed by more."}, "notes": ["A Bader charge is not an oxidation state: in a salt it's usually smaller, and in an alloy it also counts how the atoms share the space.", "Our own script averages the atoms' charges, and gives any maximum of the density on a bond between two like atoms of a non-metal or metalloid to those atoms.", "The remaining notes are on the crystal's structure and ground state.", "Dy and Tm are calculated as trivalent, with their 4f electrons held in the core, so those moments and levels are left out. Their PAW files are pslibrary's, regenerated with an added f projector that was set by agreement with VASP.", "Tm's empty 4f level may really lie below the conduction band, and narrow the gap.", "The gap in r²SCAN is usually too narrow, unless a real 4f level lies inside it."], "values": {"mean_charges_e": {"Li": 0.91, "Dy": 1.88, "Tm": 1.91, "Se": -1.4}, "mean_basin_volumes_Å3": {"Li": 4.1, "Dy": 16.1, "Tm": 15.0, "Se": 35.7}}, "structure": {"cell": {"a": 6.882, "b": 4.028, "c": 6.977, "beta": 109.75}, "sites": [["Li", "1a", 0, 0, 0], ["Li", "1f", 0, 0.5, 0.5], ["Dy", "1e", 0.5, 0.5, 0], ["Tm", "1g", 0.5, 0, 0.5], ["Se", "2m", 0.2494, 0, 0.7469], ["Se", "2n", 0.2509, 0.5, 0.2533]], "relaxed_in": "r²SCAN", "starting_structure": "a calculated one from the Alexandria database"}, "ground_state": {"method": "r²SCAN", "program": "our DFT code", "energy_above_hull_meV_per_atom": 1, "magnetic_order_without_4f_moments": "none"}, "run_times": {"this_property": ["Our DFT code, r²SCAN single point with Bader charges (8 atoms, 224 k-points): 31 s on 4 vCPUs (Intel Xeon)."]}}